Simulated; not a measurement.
{"formula": "C15H16Cl4S2Sn", "space_group": "C2/c", "property": "Mössbauer parameters", "of": {"nucleus": "119Sn"}, "method": {"name": "r²SCAN+rVV10", "program": "dft", "known_error": "In our tests its isomer shifts missed 27 measured ones by 0.12 mm/s on average, and its splittings were typically a quarter off, and too large for tin(II)."}, "notes": ["The parameters are for atoms at rest. Velocities are for the γ ray of 23.87 keV. The splitting has the sign of eQVzz, for the excited level's tabulated quadrupole moment Q of −132 mb (Stone, IAEA, INDC(NDS)-0833, 2021).", "The isomer shift is against CaSnO₃ or SnO₂, from the density at the nucleus by a straight line that is fitted to the measured shifts of 27 sites. How well it ranks similar crystals hasn't been tested.", "Spin–orbit coupling is left out, which can move the gradients at and beside Sn. In our tests it moved some heavy elements' by next to nothing, and Bi's in Bi₂Se₃ by over half."], "caution": "The crystal's structure or ground state is in some doubt; see the notes after the results.", "values": {"sites": {"Sn": {"isomer_shift_mm_per_s": 0.96, "quadrupole_splitting_mm_per_s": 0.43, "Vzz_1e21_V_per_m2": -5.14, "asymmetry": 0.23, "Vzz_axis": "towards a neighbouring Cl"}}}, "structure": {"cell": {"a": 7.747, "b": 13.724, "c": 17.441, "beta": 92.92}, "sites": [["Sn", "4e", 0, 0.0418, 0.25], ["C", "4e", 0, 0.3422, 0.25], ["C", "8f", -0.0006, 0.385, 0.0221], ["C", "8f", 0.0387, 0.3397, 0.9539], ["C", "8f", 0.0912, 0.3181, 0.6014], ["C", "8f", 0.1466, 0.283, 0.288], ["C", "8f", 0.1711, 0.4089, 0.4645], ["C", "8f", 0.1973, 0.1147, 0.4819], ["C", "8f", 0.2383, 0.1601, 0.4136], ["H", "8f", 0.057, 0.3899, 0.208], ["H", "8f", 0.0585, 0.2845, 0.6548], ["H", "8f", 0.0639, 0.0985, 0.4932], ["H", "8f", 0.1021, 0.4037, 0.0641], ["H", "8f", 0.1716, 0.3223, 0.9425], ["H", "8f", 0.2023, 0.4466, 0.4124], ["H", "8f", 0.224, 0.2461, 0.2462], ["H", "8f", 0.2319, 0.3296, 0.3236], ["S", "8f", 0.0604, 0.1916, 0.3512], ["Cl", "8f", 0.0711, 0.0759, 0.8489], ["Cl", "8f", 0.2053, 0.4401, 0.7854]], "relaxed_in": "r²SCAN+rVV10", "starting_structure": "a measured one from the Crystallography Open Database"}, "ground_state": {"method": "r²SCAN+rVV10", "program": "dft", "energy_above_hull_meV_per_atom": 102, "magnetic_order": "none"}, "notes_on_the_results": {"notes": ["By Löwdin's projections, Sn's valence shell holds 1.13 s and 1.82 p electrons, of which the p orbital along the axis of Vzz holds 0.59 electrons, and the two across it 0.61 each on average. These counts move charge from anions to cations, so they compare only between sites with like neighbours, and to about 0.03 electron. In our tests an imbalance of under 0.2 electron followed the gradient poorly. In a few test crystals an s electron was worth about +3.6 mm/s of shift, and a p electron −0.4.", "The remaining notes are on the crystal's structure and ground state.", "In our tests on crystals of molecules, so narrow a gap in r²SCAN+rVV10 was typically 25 to 40% narrower than HSE06's, which may itself be too narrow."]}, "run_times": {"this_property": ["r²SCAN+rVV10 single point with electric field gradients (76 atoms, 50 k-points): 17 s on 16 vCPUs (AMD EPYC).", "r²SCAN+rVV10 single point (76 atoms, 50 k-points): 38 s on 16 vCPUs (AMD EPYC).", "Together these used 15 vCPU-minutes."]}}